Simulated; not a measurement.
{"formula": "LaSb3", "space_group": "C2/m", "property": "orbital make-up of the electronic states", "method": {"name": "r²SCAN+rVV10, with Löwdin's projections of the states", "program": "our DFT code", "known_error": "In our tests on 61 crystals, our DFT code and VASP agreed within 0.05 eV on a centre and 1 point on a share nine times in ten, but another choice of orbitals often changes a share by 10 to 60% of itself, and typically moves a centre by 0.1 eV, or by 0.3 for an early metal's d and 0.7 for a metal's p."}, "notes": ["Our DFT code projects the states on free atoms' orbitals, made orthogonal by Löwdin's method, and our own script averages over energy, so counts and shares are approximate.", "A shell's centre is the mean energy of the middle 80% of its filled states, over all its element's atoms, and its marks are the means around their 10% and 90% points. Its count includes its share of the bonds, so a formally empty shell has one too.", "Energies are from the Fermi level, and states are counted down to −12 eV, or −17 for La 5d, Sb 5s and Sb 5p. A shell may have gaps between its marks, so its centre is a mean and needn't be a level. Weight in a distant band can pull a mark far out, and the centre too.", "Densities of states are of both spins, and are converged to about 5%, except beside narrow peaks and in dips. Those at the Fermi level are averaged over about 0.1 eV, so beside a steep edge they take in its tail.", "The rest of the states lies in shells that aren't named, such as most elements' outer s, or in no orbital, as between the atoms. Most metals' empty p shells aren't projected on, so their neighbours' counts and shares take in part of that weight.", "The d shell of La is wide enough to take in part of the neighbours' states, so its weight in the filled states and at the Fermi level can be too high.", "The f shell of La is empty in the free atom, so its count is mixed in from other states, and its weight in the filled states and at the Fermi level depends much on the projection.", "These states are calculated without spin–orbit coupling, which would split Sb 5p."], "values": {"filled_shells": {"La 5d": {"electrons_per_atom": 2.1, "centre_eV": -2.92, "lower_mark_eV": null, "upper_mark_eV": -0.8}, "La 4f": {"electrons_per_atom": 0.2, "centre_eV": -1.51, "lower_mark_eV": -4.9, "upper_mark_eV": -0.2}, "Sb 5s": {"electrons_per_atom": 1.7, "centre_eV": -9.42, "lower_mark_eV": -11.6, "upper_mark_eV": -5.0}, "Sb 5p": {"electrons_per_atom": 3.3, "centre_eV": -3.01, "lower_mark_eV": -6.7, "upper_mark_eV": -1.1}}, "states_at_the_fermi_level_per_eV_per_atom": 0.36, "mean_states_per_eV_per_atom_in_ranges_from_the_fermi_level": {"−1.5 to 0 eV": 0.38, "−0.3 to 0 eV": 0.34, "0 to 0.3 eV": 0.41, "0 to 1.5 eV": 0.65}, "shares_at_the_fermi_level_percent": {"Sb 5p": 56, "La 5d": 24, "Sb 5s": 8, "La 4f": 7, "the rest": 5}, "states_at_the_fermi_level_per_eV_per_atom_of_its_element": {"La 5d": 0.35, "La 4f": 0.11, "Sb 5s": 0.038, "Sb 5p": 0.27}}, "structure": {"cell": {"a": 9.962, "b": 8.477, "c": 6.032, "beta": 109.85}, "sites": [["La", "4i", 0.1743, 0, 0.3129], ["Sb", "4i", 0.486, 0, 0.7545], ["Sb", "8j", 0.1317, 0.1974, 0.777]], "relaxed_in": "r²SCAN+rVV10", "starting_structure": "a calculated one from the Alexandria database"}, "ground_state": {"method": "r²SCAN+rVV10", "program": "our DFT code", "energy_above_hull_meV_per_atom": 61, "magnetic_order": "none"}, "notes_on_the_results": {"notes": ["Part of La 5d lies far down, among the s bands, which pull its lower mark down to −8.9 eV, so that isn't given as a value.", "Within 1.5 eV of the Fermi level the density of states, per eV and atom and averaged over about 0.1 eV, is highest (1.29) at the upper end of that range. Within 1.5 eV of the Fermi level it is lowest (0.26) at −0.70 eV."]}, "run_times": {"this_property": ["Our DFT code, r²SCAN+rVV10 single point with density of states (8 atoms, 6×6×6 k-mesh, 1,452-point k-mesh for the density of states): 75 s on 16 vCPUs (Intel Xeon)."]}}